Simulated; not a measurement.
{"formula": "Nb6MoPt", "space_group": "I4/mmm", "property": "plasma frequency and Fermi velocity", "method": {"name": "r²SCAN", "program": "The DFT code and BoltzTraP2 26.3.1", "known_error": "In our tests on 28 metals, its plasma frequencies missed the measured ones by 13% in the median and were mostly too high, most of all in the magnets Fe and FeSn, at 1.7 and 2.6 times the measured."}, "notes": ["BoltzTraP2 interpolated the bands from 338 irreducible k-points. The sums over the Fermi surface are at 300 K, without spin–orbit coupling. The plasma frequency is Drude's, unscreened. All electrons are taken to have one mean free path λ, which isn't calculated. Correlations that make electrons heavier are left out."], "structure": {"cell": {"a": 4.6, "c": 13.084}, "sites": [["Nb", "4e", 0, 0, 0.2477], ["Nb", "8g", 0, 0.5, 0.1241], ["Mo", "2a", 0, 0, 0], ["Pt", "2b", 0, 0, 0.5]], "relaxed_in": "r²SCAN", "starting_structure": "a calculated one from the Alexandria database"}, "values": {"plasma_frequency_eV": 4.73, "rms_fermi_velocity_1e5_m_per_s": 4.28, "resistivity_times_mean_free_path_1e-16_ohm_m2": 11.4, "lowest_plasma_frequency_eV": 4.05, "highest_plasma_frequency_eV": 5.03, "resistivity_times_mean_free_path_along_best_axis_1e-16_ohm_m2": 10.1, "resistivity_times_mean_free_path_along_worst_axis_1e-16_ohm_m2": 15.4}, "ground_state": {"method": "r²SCAN", "program": "dft", "energy_above_hull_meV_per_atom": 75, "magnetic_order": "none"}, "notes_on_the_results": {"notes": ["The plasma frequency is 5.03 eV in the ab plane and 4.05 along c, with a root mean square of 4.73. On their own k-mesh, these sums have 0.81 states per eV and atom at the Fermi level.", "The resistivity times λ is 10.1 × 10⁻¹⁶ Ω m² in the ab plane and 15.4 along c, with a harmonic mean of 11.4."]}, "run_times": {"this_property": ["r²SCAN single point with band energies, 2 runs (8 atoms, 288 k-points): 14 s (bands at 60 k-points) and 18 s (bands at 153 k-points) on 4 vCPUs (Intel Xeon).", "r²SCAN single point with band energies, 3 runs (8 atoms, 288 k-points): from 5 s (bands at 338 k-points) to 7 s (bands at 320 k-points) on 16 vCPUs (AMD EPYC), summing to 18 s.", "BoltzTraP2, band interpolation and Boltzmann transport, 3 runs (8 atoms, 8 bands): from 6 s (60 irreducible k-points) to 11 s (338 irreducible k-points) on 4 vCPUs (Intel Xeon), summing to 27 s.", "Together these used 8.7 vCPU-minutes."]}}